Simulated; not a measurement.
{"material": "amorphous SrTiO₃", "defect": "Si in place of Ti", "method": "These results are calculated by density functional theory, in the hybrid HSE06 unless a key names another functional. The film is modelled by 6 periodic cells, with no surface, which were chosen from 8 for a low energy and a wide gap. First the learned potential PET-MAD-S 1.6 quenched them from the melt at about 60 K/ps, with springs to keep hot anions from pairing. r²SCAN then aged each by keeping whichever of over 100 local disturbances lowered it, and r²SCAN+rVV10 relaxed it to zero stress. Plain r²SCAN then relaxed its atoms once more. Each site is a random Ti atom of a cell. The film only relaxes about the defect, and isn't melted or annealed with it, so an impurity that was there during growth may be bonded otherwise. Our plane-wave PAW DFT code relaxed each charge at fixed volume and spin, first in r²SCAN (500 eV) from distorted starts and from the neighbouring charges' structures, and then in HSE06 (450 eV) from the best of those, at Γ. Spin–orbit coupling and zero-point motion are left out. Charged cells have Kumagai and Oba's correction, and vertical levels that of Gake et al., both in our own code, with the film's dielectric constants from perturbation theory in r²SCAN, at Γ in one to three of its cells.", "known_error": "In our tests, mostly on vacancies, H and main-group guests in oxides and nitrides, a site's thermodynamic level in HSE06 moved by 0.05 eV in VASP at the same structures (root mean square), by 0.2 in a cell four times as large, and by 0.2 with 60% more starts, which moved a mean of six sites by 0.1. Most hardly moved, and a few by 1 eV or more. Those starts moved HSE06's vertical levels by 0.4 eV, and formation energies in both HSE06 and r²SCAN by 0.2, apart from two sites in Si₃N₄. Where we compared them, HSE06's gaps of such cells lay from about 1.5 eV under measured ones (SiO₂ and AlN) to about 1 over (Nb₂O₅), so whether a level near an edge is in a real film's gap isn't settled.", "check_against_measurements": "In HSE06, eleven vertical levels in amorphous oxides were 0.9 eV from measured absorption, photoemission and detrapping energies (root mean square), which misses our bar of 0.6, though an absorption also has the attraction that these leave out. The error in a change was 1.2 eV, against 2.1 for predicting none. HSE06's thermodynamic levels in two silicate glasses failed against redox potentials in melts: under 80% of pairs were in order, and changes were worse than predicting none. A melt compensates each charge and these cells don't, and the errors follow the defect's charge, by about 1 eV for each unit.", "definitions": "A level is the Fermi level at which two relaxed charges are equal in energy, whatever barrier lies between them. A vertical level keeps the atoms of its first charge, and has no attraction between electron and hole. Each method's edges are its own highest filled and lowest empty levels of the same cell with nothing added. They can be tail states, and they and the film's own traps can lie on the miscoordinated atoms that a fast quench leaves. U is the level at which a charge gains an electron less that at which it loses one. It is given only at sites where every carrier is on or beside the defect, and the spin on the Si changes in both steps with no bond between anions made or broken, so its mean needn't be the difference of the mean levels. A carrier counts as spread if under about half of it lies in a sphere of 15 atoms' volume. So small a cell can't hold a shallow, hydrogen-like state. A state with no unpaired electron is spin-restricted. Each method has its own state of each charge, which is the lowest that it found, except that one with a spread carrier has to be 0.7 eV lower to count, and one with a carrier trapped elsewhere 0.5 eV. Charges that weren't tried can be lower, as the film itself can trap further carriers. A bond is any contact within 0.45 Å of the covalent radii's sum that no third atom bridges at over 80°. Formation energies have the Fermi level at the method's own valence edge, and exchange atoms with Si and ω-Ti. They leave out what the glass itself gained, where undoing the defect shows a gain. If the Si held all the change, its formal valence would be the charge plus 4.", "charges_tried": ["+1", "0", "−1", "−2"], "sites": 6, "levels": [{"charges": "+1/0", "above_valence_edge_in_hse06_ev": {"mean": 0.92, "standard_deviation": 0.22, "sites": 6}, "below_conduction_edge_in_hse06_ev": {"mean": 3.89, "standard_deviation": 0.2, "sites": 6}, "above_valence_edge_by_site_in_hse06_ev": [0.95, 1.11, 1.01, 1.05, 0.88, 0.49], "above_valence_edge_where_all_carriers_are_on_or_beside_the_defect_in_hse06_ev": {"mean": 0.88, "standard_deviation": 0.28, "sites": 4}, "above_valence_edge_in_r2scan_ev": {"mean": 0.22, "standard_deviation": 0.23, "sites": 6}, "notes_on_hse06": ["At 4 of the 6 sites the spin changes on the atoms beside the Si, and hardly on the Si itself.", "At 2 of the 6 sites a carrier lies mainly on the film's atoms beyond the defect's first neighbours at charge +1, in a trap that the film has anyway or that the defect made."]}, {"charges": "0/−1", "above_valence_edge_in_hse06_ev": {"mean": 4.01, "standard_deviation": 0.16, "sites": 6}, "below_conduction_edge_in_hse06_ev": {"mean": 0.8, "standard_deviation": 0.09, "sites": 6}, "above_valence_edge_by_site_in_hse06_ev": [4.06, 4.27, 3.8, 3.94, 4.04, 3.95], "above_valence_edge_in_r2scan_ev": {"mean": 3.37, "standard_deviation": 0.13, "sites": 6}, "notes_on_hse06": ["At all 6 sites a carrier lies mainly on the film's atoms beyond the defect's first neighbours at charge −1, in a trap that the film has anyway or that the defect made."]}, {"charges": "−1/−2", "above_valence_edge_in_hse06_ev": {"mean": 4.27, "standard_deviation": 0.14, "sites": 6}, "below_conduction_edge_in_hse06_ev": {"mean": 0.54, "standard_deviation": 0.09, "sites": 6}, "above_valence_edge_by_site_in_hse06_ev": [4.23, 4.38, 4.22, 4.16, 4.49, 4.12], "above_valence_edge_in_r2scan_ev": {"mean": 3.57, "standard_deviation": 0.07, "sites": 6}, "notes_on_hse06": ["At all 6 sites a carrier lies mainly on the film's atoms beyond the defect's first neighbours at charge −1 and −2, in a trap that the film has anyway or that the defect made."]}], "vertical_levels": [{"from_charge": "+1", "to_charge": "0", "above_valence_edge_in_hse06_ev": {"mean": 2.73, "standard_deviation": 0.21, "sites": 4}, "below_conduction_edge_in_hse06_ev": {"mean": 2.12, "standard_deviation": 0.19, "sites": 4}, "above_valence_edge_by_site_in_hse06_ev": [null, 2.71, null, 2.95, 2.83, 2.46], "notes_on_hse06": ["At 2 of the 6 sites there is no value, as a carrier lay away from the defect, the orbital nearest the gap wasn't the defect's, the changed state wasn't found on it, or a calculation failed. The mean leaves such sites out."]}, {"from_charge": "0", "to_charge": "+1", "above_valence_edge_in_hse06_ev": {"mean": -0.29, "sites": 1}, "below_conduction_edge_in_hse06_ev": {"mean": 5.25, "sites": 1}, "above_valence_edge_by_site_in_hse06_ev": [null, null, null, null, -0.29, null], "notes_on_hse06": ["At 5 of the 6 sites there is no value, as a carrier lay away from the defect, the orbital nearest the gap wasn't the defect's, the changed state wasn't found on it, or a calculation failed. The mean leaves such sites out.", "At 1 of the 6 sites it lies within the valence band."]}], "states_in_hse06": [{"charge": "+1", "sites_by_where_its_carriers_lie": {"on or beside the defect": 4, "some trapped elsewhere in the film": 2}, "sites_where_it_is_the_lowest_of_the_charges_tried_somewhere_in_the_gap": 6, "sites_by_unpaired_electrons": {"1": 6}, "sites_by_element_with_most_spin": {"O": 6}, "the_guests_spin_and_bonds_are_of": "the 4 of these sites with no carrier elsewhere", "spin_on_the_added_Si_where_the_state_has_unpaired_electrons": {"mean": 0.0, "standard_deviation": 0.0, "sites": 4}, "bonds_of_the_added_Si": {"O": {"mean_number": 4.0, "mean_length_angstrom": 1.63}}, "formation_energy_in_r2scan_ev": {"mean": 0.65, "standard_deviation": 0.54, "sites": 6}}, {"charge": "0", "sites_where_it_is_the_lowest_of_the_charges_tried_somewhere_in_the_gap": 6, "sites_by_unpaired_electrons": {"0": 6}, "bonds_of_the_added_Si": {"O": {"mean_number": 4.0, "mean_length_angstrom": 1.64}}, "formation_energy_in_r2scan_ev": {"mean": 0.87, "standard_deviation": 0.42, "sites": 6}}, {"charge": "−1", "sites_by_where_its_carriers_lie": {"some trapped elsewhere in the film": 6}, "sites_where_it_is_the_lowest_of_the_charges_tried_somewhere_in_the_gap": 6, "sites_by_unpaired_electrons": {"1": 6}, "sites_by_element_with_most_spin": {"Ti": 6}, "spin_on_the_added_Si_where_the_state_has_unpaired_electrons": {"mean": 0.0, "standard_deviation": 0.0, "sites": 6}, "bonds_of_the_added_Si": {"O": {"mean_number": 4.0, "mean_length_angstrom": 1.64}}, "formation_energy_in_r2scan_ev": {"mean": 4.24, "standard_deviation": 0.43, "sites": 6}}, {"charge": "−2", "sites_by_where_its_carriers_lie": {"some trapped elsewhere in the film": 6}, "sites_where_it_is_the_lowest_of_the_charges_tried_somewhere_in_the_gap": 6, "sites_by_unpaired_electrons": {"2": 6}, "sites_by_element_with_most_spin": {"Ti": 6}, "spin_on_the_added_Si_where_the_state_has_unpaired_electrons": {"mean": 0.0, "standard_deviation": 0.0, "sites": 6}, "bonds_of_the_added_Si": {"O": {"mean_number": 4.0, "mean_length_angstrom": 1.64}}, "formation_energy_in_r2scan_ev": {"mean": 7.81, "standard_deviation": 0.42, "sites": 6}}], "film": {"cells": 6, "atoms_in_a_cell": {"O": 63, "Sr": 21, "Ti": 21}, "atoms_of_all_its_cells_by_number_of_bonds_in_r2scan": {"O": {"2": 2, "3": 56, "4": 251, "5": 65, "6": 4}, "Sr": {"4": 1, "5": 1, "6": 40, "7": 49, "8": 28, "9": 6, "11": 1}, "Ti": {"4": 16, "5": 76, "6": 34}}, "density_in_r2scan_rvv10_g_per_cm3": 4.22, "static_dielectric_constant_in_r2scan": 15.33, "electronic_dielectric_constant_in_r2scan": 3.77, "gap_in_hse06_ev": 4.81, "gap_in_r2scan_ev": 3.46, "cells_found_to_trap_one_hole_stably_with_nothing_added_in_hse06": "6 of 6", "level_of_that_hole_above_valence_edge_in_hse06_ev": {"mean": 0.97, "standard_deviation": 0.1, "sites": 6}, "cells_found_to_trap_one_electron_stably_with_nothing_added_in_hse06": "6 of 6", "level_of_that_electron_above_valence_edge_in_hse06_ev": {"mean": 4.03, "standard_deviation": 0.15, "sites": 6}}, "run_times": ["a batch of r²SCAN relaxations in our DFT code, 106 runs (105 atoms): 13 to 1,177 s each on 16 vCPUs (AMD EPYC, Intel Xeon).", "a batch of HSE06 relaxations in our DFT code, 45 runs (105 atoms): 52 to 1,309 s each on 16 vCPUs (AMD EPYC).", "a batch of HSE06 single points in our DFT code, 4 runs (105 atoms): 39 to 2,642 s each on 16 vCPUs (AMD EPYC)."]}